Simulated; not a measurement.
{"formula": "Ba6Rh2P", "space_group": "C2/m", "property": "Bader charges", "method": {"name": "r²SCAN+rVV10, with Bader's analysis of the density", "program": "our DFT code", "known_error": "In our tests on over 100 crystals, our DFT code's and VASP's mean charges of an element differed by 0.01 e in the median, and by about 0.3 e at most, in perchlorates, where our DFT code's match a calculation with all the electrons."}, "notes": ["Sites are numbered by element in the order of the structure's list, and are given only where an element's atoms differ by 0.05 e or more.", "A Bader charge is not an oxidation state: in a salt it's usually smaller, and in an alloy it also counts how the atoms share the space.", "Our own script averages the atoms' charges, and gives any maximum of the density on a bond between two like atoms of a non-metal or metalloid to those atoms.", "Electrons between the atoms, as in an electride, count as an atom's unless the density has a maximum there."], "caution": "The crystal's structure or ground state is in some doubt; see the notes after the results.", "values": {"mean_charges_e": {"Ba": 0.99, "Rh": -2.0, "P": -1.94}, "charges_of_unlike_sites_e": {"Ba1": 0.96, "Ba2": 0.96, "Ba3": 1.05}, "mean_basin_volumes_Å3": {"Ba": 32.5, "Rh": 44.3, "P": 41.2}}, "structure": {"cell": {"a": 17.209, "b": 5.269, "c": 7.666, "beta": 110.77}, "sites": [["Ba", "4i", 0.1686, 0, -0.125], ["Ba", "4i", 0.1688, 0, 0.377], ["Ba", "4i", 0.4998, 0, 0.7449], ["Rh", "4i", 0.335, 0, 0.3404], ["P", "2a", 0, 0, 0]], "relaxed_in": "r²SCAN+rVV10", "starting_structure": "a calculated one from the Alexandria database"}, "ground_state": {"method": "r²SCAN+rVV10", "program": "our DFT code", "energy_above_hull_meV_per_atom": 31, "magnetic_order": "ferromagnetic", "kind_of_order_is_decided_in_this_method": false}, "notes_on_the_results": {"notes": ["The remaining notes are on the crystal's structure and ground state.", "The crystal's relaxation moved far from the starting structure.", "The crystal's strongest bonds, judged by their lengths, formed layers before its relaxation, and now form a three-dimensional network.", "The magnetic order is undecided, since a rougher run with opposed spins, which are slight within the atomic spheres, ended near or below parallel spins and wasn't followed up. DFT often gives a metal weak moments that the real one lacks, so this one's may not be real."]}, "run_times": {"this_property": ["Our DFT code, r²SCAN+rVV10 single point with Bader charges (9 atoms, 315 k-points, spin-polarised): 7.0 min on 16 vCPUs (AMD EPYC)."]}}